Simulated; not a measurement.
{"formula": "RbKGeSe2S", "space_group": "C2/m", "property": "effective masses", "method": {"name": "r²SCAN+rVV10 without spin–orbit coupling or phonons, as the bare bands' conductivity masses, averaged over each edge's carriers at 300 K", "program": "The DFT code and BoltzTraP2 26.3.1", "known_error": "In our tests against HSE06 with spin–orbit coupling, r²SCAN's mean masses were 8% off for the electrons of 12 semiconductors and 13% off for the holes of nine, which were mostly too light."}, "notes": ["A carrier's mass is the harmonic mean over directions.", "The distance to the next band is the least at one k-point, among the states within 0.1 eV of the edge.", "Coordinates of k are in the reciprocal axes of the conventional cell.", "The remaining notes are on the crystal's structure and ground state.", "The gap in r²SCAN+rVV10 is typically 20 to 30% too narrow, by our tests."], "structure": {"cell": {"a": 13.356, "b": 6.96, "c": 9.724, "beta": 125.2}, "sites": [["Rb", "4i", 0.1971, 0, 0.8295], ["K", "4i", 0.4186, 0, 0.6267], ["Ge", "4i", 0.1274, 0, 0.1939], ["Se", "4g", 0, 0.2562, 0], ["Se", "4i", 0.118, 0, 0.4222], ["S", "4i", 0.3048, 0, 0.2357]], "relaxed_in": "r²SCAN+rVV10", "starting_structure": "a calculated one from the Open Quantum Materials Database"}, "values": {"electron_mass_mₑ": 0.87, "electron_masses_by_direction_mₑ": {"along b": 0.62, "at 16° from the normal to the ab plane": 0.72, "at 16° from a": 2.2}, "electron_density_of_states_mass_mₑ": 0.93, "effective_density_of_conduction_states_at_300_K_per_cm3": 2.3e+19, "conduction_bottom_at": "zone-boundary point k = (1, 0, −0.5)", "distance_to_the_next_conduction_band_eV": 0.9, "hole_mass_mₑ": 1.7, "hole_masses_by_direction_mₑ": {"along b": 0.69, "at 10° from c": 4.4, "at 10° from the normal to the bc plane": 8.9}, "hole_density_of_states_mass_mₑ": 2.9, "effective_density_of_valence_states_at_300_K_per_cm3": 1.3e+20, "valence_top_at": "zone-boundary point k = (1, 0, 0)", "distance_to_the_next_valence_band_eV": 0.06}, "ground_state": {"method": "r²SCAN+rVV10", "program": "dft", "energy_above_hull_meV_per_atom": 2, "magnetic_order": "none"}, "run_times": {"this_property": ["r²SCAN+rVV10 single point with band energies, 6 runs (12 atoms, 30 k-points): from 11 s (bands at 253 k-points) to 32 s (bands at 320 k-points) on 16 vCPUs (Intel Xeon), summing to 2.0 min.", "BoltzTraP2, band interpolation and Boltzmann transport (12 atoms, 5 bands, 777 irreducible k-points): 23 s on 4 vCPUs (AMD EPYC).", "Together these used 34 vCPU-minutes."]}}